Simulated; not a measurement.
{"formula": "KMoO(P2O7)", "space_group": "P2_1/c", "property": "a calculation that gave no result", "of": {"calculation": "magnetocrystalline anisotropy", "settings": {"functional": "r2SCAN", "self-consistent": false}}, "method": {"name": "magnetocrystalline anisotropy, for the crystal as relaxed in r²SCAN+U (U = 2.7 eV on Mo)", "program": "dft"}, "notes": ["The remaining notes are on the crystal's structure and ground state.", "The gap in r²SCAN+U may be too narrow, but a U on Mo or W can also open a gap in a crystal that is really a metal.", "r²SCAN+U can choose the wrong magnetic order, or give one to a crystal that really has none.", "A U can give moments to a compound with one d electron that really has none, as it does the metal SrVO₃, and VO₂, whose ions really pair."], "structure": {"cell": {"a": 5.087, "b": 11.756, "c": 12.546, "beta": 112.85}, "sites": [["K", "4e", 0.1743, 0.1325, 0.449], ["Mo", "4e", 0.4064, 0.1191, 0.1669], ["P", "4e", 0.1118, 0.0638, 0.865], ["P", "4e", 0.1168, 0.6936, 0.8516], ["O", "4e", 0.0418, 0.2116, 0.1147], ["O", "4e", 0.0693, 0.1749, 0.7854], ["O", "4e", 0.1451, 0.5868, 0.9179], ["O", "4e", 0.1864, 0.5289, 0.6457], ["O", "4e", 0.2417, 0.5283, 0.3155], ["O", "4e", 0.2989, 0.1052, 0.9833], ["O", "4e", 0.407, 0.7369, 0.8571], ["O", "4e", 0.4904, 0.133, 0.3094]], "relaxed_in": "r²SCAN+U (U = 2.7 eV on Mo)", "starting_structure": "a measured one from the Crystallography Open Database"}, "ground_state": {"method": "r²SCAN+U", "program": "dft", "energy_above_hull_meV_per_atom": 0, "magnetic_order": "antiferromagnetic"}, "notes_on_the_results": {"notes": ["The anisotropy is not settled, since second variation couldn't be solved, and self-consistent runs alone aren't made for an order of so low a symmetry. The finest k-mesh has 6 points, with a smearing of 0.05 eV."]}, "run_times": {"this_calculation": ["r²SCAN single point with force-theorem magnetic anisotropy, stopped by an error (96 atoms, 6 k-points, spin-polarised): 6.7 min on 16 vCPUs (AMD EPYC).", "r²SCAN single point (96 atoms, 6 k-points, spin-polarised): 95 s on 16 vCPUs (AMD EPYC).", "pymatgen, Ewald sums of magnetic dipoles: 2 s on 4 vCPUs (Intel Xeon).", "Together these used 2.2 vCPU-hours."]}}